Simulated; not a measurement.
{"formula": "LuOsH5", "space_group": "Cmcm", "property": "band gap", "method": {"name": "HSE06, without phonons or spin–orbit coupling, but for the values that name the coupling", "program": "dft", "known_error": "In our tests on 13 compounds of Ru, Rh or Os without moments, to which it gave under 2.3 eV, HSE06's gap was always wider than the measured one, by 0.35 eV on average."}, "notes": ["If this gap lies between the filled and the empty d levels of Os, excitations within that shell can absorb light far below it.", "HSE06's band edges were sought on its k-mesh, at points where the ground state's bands lie at or near their edges, and where its own levels pointed to a narrower gap. So a place that symmetry doesn't fix is usually taken from those bands, and is only rough.", "The change that spin–orbit coupling makes to the gap is from HSE06 made self-consistent with it.", "Coordinates of k are in the reciprocal axes of the conventional cell."], "values": {"band_gap_eV": 2.6, "gap_type": "indirect", "valence_top_at": "zone-boundary point k = (0.5, 0.5, 0)", "conduction_bottom_at": "near k = (0.21, 0.01, 0.3)", "least_direct_gap_eV": 2.67, "least_direct_gap_at": "near k = (0, 0, 0.27)", "band_gap_with_spin_orbit_eV": 2.39, "least_direct_gap_with_spin_orbit_eV": 2.53}, "structure": {"cell": {"a": 4.672, "b": 8.231, "c": 6.041}, "sites": [["Lu", "4c", 0, 0.3267, 0.25], ["Os", "4a", 0, 0, 0], ["H", "4c", 0, 0.8849, 0.25], ["H", "16h", 0.2322, 0.3718, 0.5644]], "relaxed_in": "r²SCAN", "starting_structure": "a guess, made by putting other elements into another crystal's structure, and relaxing or resizing it with learned potentials"}, "ground_state": {"method": "r²SCAN", "program": "dft", "energy_above_hull_meV_per_atom": 0, "band_gap_eV": 1.78, "band_gap_with_spin_orbit_eV": 1.66, "magnetic_order": "none"}, "run_times": {"this_property": ["HSE06 single point with band energies, 2 runs (14 atoms): 10 s (36 k-points, bands at 3 k-points) and 28 s (90 k-points, bands at 5 k-points) on 16 vCPUs (Intel Xeon).", "HSE06+SOC single point with band energies (14 atoms, 36 k-points, bands at 3 k-points): 69 s on 16 vCPUs (Intel Xeon).", "Together these used 29 vCPU-minutes."]}}